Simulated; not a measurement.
{"molecule": "AlMe(NMe3)", "what": "How methyl(trimethylamine)aluminium ionises, takes up an electron and breaks into ions, in the gas", "formula": "C4H12AlN", "ligands": {"Me": "methyl", "NMe3": "trimethylamine"}, "about": "Each species is calculated as one molecule in vacuum, in its lowest form found. Molecules are chosen to fill series, and some have never been made.", "series": ["The ions of MMe(NMe3), in the gas", "The ions of Al(NMe3)X, in the gas", "The ions of AlMeL (L neutral), in the gas", "The ions of AlMeₙ(NMe3), in the gas", "Ions by the loss of Me from MMe(NMe3), in the gas", "Ions by the loss of X from Al(NMe3)X, in the gas", "Ions by the loss of Me from AlMeL (L neutral), in the gas", "Ions by the loss of Me from AlMeₙ(NMe3), in the gas", "Ions by the loss of NMe3 from MMe(NMe3), in the gas", "Ions by the loss of NMe3 from Al(NMe3)X, in the gas", "Ions by the loss of L from AlMeL (L neutral), in the gas", "Ions by the loss of NMe3 from AlMeₙ(NMe3), in the gas"], "method": {"program": "PySCF 2.15.1, with density fitting. Our own code converges most of its orbitals, by direct minimisation, moves the atoms, and does some of its sums in a faster order.", "structures": "Relaxed in ωB97X-D3(BJ) and def2-TZVP (def2-SVP on C and H past 12 atoms), with core potentials beyond Kr, and with diffuse s and p functions for an anion. Differences of its forces gave the harmonic vibrations. Hirshfeld's charges and spins rest on spherical, spin-restricted Hartree–Fock atoms in their ground configurations, with fractional fillings.", "search": "A neutral's shapes, conformers and spins were searched with the learned potential OrbMol-v2, and then with DFT. Each ion was relaxed in its likely spins, first in def2-SVP, from the neutral's structure, from forms that the potential proposed and, with up to 8 atoms, from stretched and bent ones. It's the lowest form that any start reached, even if its bonds changed. Other isomers weren't searched for, and may lie lower.", "energies": "Differences of single points on those structures, with all electrons and scalar relativity (X2C), in x2c-TZVPPall with diffuse s, p and d functions (on H, x2c-TZVPall with a diffuse s). Each electronic state is the lowest found in ωB97X-D3(BJ), and the other methods start from it. Open shells are unrestricted, and so is a singlet where that was found to lower it. The main method is ωB97M-V, whose VV10 term is added after convergence, and B2GP-PLYP is a double hybrid. Each species has the spin that is lowest in ωB97M-V, unless all three other functionals put another lower. PBE0, and r²SCAN more so, tend to spread a hole or an extra electron too widely, which makes such ions too stable. An anion counts only if it holds its electron, in ωB97M-V and at its own structure, since the energy of one that doesn't depends on the basis.", "CCSD(T)": "On BHandHLYP's determinant of the same state, in x2c-QZVPPall with diffuse s to f functions (on H, x2c-TZVPPall with diffuse s and p). The empty orbitals are cut to the natural ones with fillings over about 10⁻⁴, and MP2 adds the rest. The valence is correlated, with the outer core of groups 1 to 12 and the filled d shell of groups 13 and 14. It isn't extrapolated to a complete basis.", "shared_terms": "Every method's value includes the same spin–orbit shift, from two-component X2C with Boettger's screening, in a split-valence basis, with 30% exact and 70% non-collinear Slater exchange, whose spin part is scaled where a transition metal's spin would otherwise change. In tests that scaling itself lowered a state by up to 0.14 eV (2% of an ionisation energy), and which states had it isn't recorded. The shift can also miss much of a degenerate level's lowering, which matters most in small radicals of heavy metals. Adiabatic values and thresholds are for 0 K, with the same unscaled zero-point energies. Vertical ones have none. An affinity is positive where the anion lies below the neutral.", "neutrals_whose_search_was_refined_in_PBE0-D3(BJ)_in_dft": ["CH3", "AlMe", "NMe3"]}, "checks_against_measurements": ["On 58 measured vertical ionisation energies of main-group molecules (all closed-shell, and mostly halides, hydrides and organics), ωB97M-V is off by a mean of 0.14 eV (1.3%), which passes the limit of 3% that was set beforehand, as do its trends. It had no case like this one, so this counts as unchecked.", "On 34 measured adiabatic ionisation energies of main-group molecules (mostly small hydrides, halides and alkyls, and none of Ga, In, Sn or Zn), ωB97M-V is off by a mean of 0.16 eV (1.6%), which passes the limit of 3% that was set beforehand, as do its trends. It had no case like this one, so this counts as unchecked.", "On 16 measured thresholds of dissociative ionisation (of halomethanes, three hydrides and three carbonyls), ωB97M-V is off by a mean of 0.25 eV (2.1%), which passes the limit of 3% that was set beforehand, as do its trends. It had no case like this one, so this counts as unchecked.", "Vertical affinities and the other thresholds have no check of their own."], "check_of_the_search": "120 of these molecules, of up to 25 atoms, were drawn at random and calculated again from other starts, with twice the search. Of 63 main-group ones, 59 kept their ionisation energies and adiabatic affinity within 0.05 eV (about 0.5% of an ionisation energy), and in 1 a value changed by over 0.2 eV or only one search found the ion. Of 57 with a transition metal, 54 kept their ionisation energies and adiabatic affinity within 0.05 eV (about 0.5% of an ionisation energy), and in none a value changed by over 0.2 eV or only one search found the ion.", "check_in_a_second_code": "Psi4 1.11 repeated ωB97M-V's single points for 56 small molecules drawn at random, from its own first guess and with no search for the electronic state. Of 99 adiabatic ionisation energies and affinities, 88 agree within 0.02 eV (about 0.2% of an ionisation energy, or 1% of an affinity), and 9 differ by over 0.1 eV. In 8 of those Psi4's total energies are the higher, as they would be if it stopped in a higher state. The median difference is 0.3 meV. ", "ionisation": {"vertical_ionisation_energy": {"eV": {"ωB97M-V": 6.35, "PBE0-D3(BJ)": 6.19, "r²SCAN-D4": 6.11, "B2GP-PLYP-D3(BJ)": 6.22, "CCSD(T)": 6.4}, "agreement": "They agree on its sign, and span 0.29 eV (5% of ωB97M-V's).", "of_which_eV": {"spin–orbit": 0.0}}, "adiabatic_ionisation_energy": {"eV": {"ωB97M-V": 6.02, "PBE0-D3(BJ)": 5.83, "r²SCAN-D4": 5.72, "B2GP-PLYP-D3(BJ)": 5.85, "CCSD(T)": 6.02}, "agreement": "They agree on its sign, and span 0.30 eV (5% of ωB97M-V's).", "of_which_eV": {"zero-point": 0.04, "spin–orbit": 0.0}}, "the_ion's_relaxation_from_the_neutral's_structure_in_ωB97M-V_eV": -0.37, "the_orbital_that_is_emptied_in_ωB97M-V": {"percent_on": {"Al 3s": 42, "Al 3p": 29, "C 2p": 15, "beyond the free atoms' filled and partly filled shells": 4}, "rms_radius_Å": 1.9, "without_that_electron_it_is_a": "doublet"}}, "attachment": {"notes": ["At the neutral's structure, AlMe(NMe3)⁻ isn't bound in these calculations, so no vertical affinity is given.", "No form of AlMe(NMe3)⁻ was found that holds its electron and lies less than 1 eV above AlMe(NMe3), in ωB97X-D3(BJ) and without zero-point energy.", "With its dipole of 4.8 D in ωB97M-V, the neutral may hold an electron very weakly at its own structure, farther out than these bases reach."]}, "breaking": {"a_threshold_is": "The least energy that an electron has to bring, for two parts at rest in their lowest forms. An ion can appear later than that, since no barrier or rate of breaking is calculated, and attachment happens only at the molecule's resonances, which aren't calculated either. A negative threshold means that the step gives out energy. To break a bond into neutrals or an ion pair, an electron usually has to excite the molecule first, which can take several eV more than the energy given. Only the breaks that are listed were calculated, and another, such as one within a ligand or the loss of H2 or HX, may need less.", "breaks": [{"parts": [{"species": "Al(NMe3)", "name": "(trimethylamine)aluminium", "spins": {"Al(NMe3)": "doublet", "Al(NMe3)⁺": "singlet"}, "in_ωB97M-V_eV": {"adiabatic ionisation energy": 4.39}, "notes": ["The lowest form found of Al(NMe3)⁻ doesn't hold its electron in ωB97M-V."]}, {"species": "CH3", "name": "methyl radical", "spins": {"CH3": "doublet", "CH3⁺": "singlet", "CH3⁻": "singlet"}, "in_ωB97M-V_eV": {"adiabatic ionisation energy": 9.74, "adiabatic electron affinity": 0.05}}], "thresholds": [{"bond dissociation energy at 0 K": "AlMe(NMe3) → Al(NMe3) + CH3", "eV": {"ωB97M-V": 3.08, "PBE0-D3(BJ)": 2.81, "r²SCAN-D4": 2.71, "B2GP-PLYP-D3(BJ)": 2.88, "CCSD(T)": 2.97}, "agreement": "They agree on its sign, and span 0.37 eV (12% of ωB97M-V's).", "of_which_eV": {"zero-point": -0.15, "spin–orbit": 0.0}}, {"dissociative ionisation": "e⁻ + AlMe(NMe3) → Al(NMe3)⁺ + CH3 + 2 e⁻", "eV": {"ωB97M-V": 7.47, "PBE0-D3(BJ)": 7.55, "r²SCAN-D4": 7.51, "B2GP-PLYP-D3(BJ)": 7.42, "CCSD(T)": 7.6}, "agreement": "They agree on its sign, and span 0.18 eV (2% of ωB97M-V's).", "of_which_eV": {"zero-point": -0.14, "spin–orbit": 0.0}, "dissociation_energy_of_AlMe(NMe3)⁺_into_these_in_ωB97M-V_eV": 1.46}, {"dissociative ionisation": "e⁻ + AlMe(NMe3) → Al(NMe3) + CH3⁺ + 2 e⁻", "eV": {"ωB97M-V": 12.81, "PBE0-D3(BJ)": 12.8, "r²SCAN-D4": 12.86, "B2GP-PLYP-D3(BJ)": 12.65, "CCSD(T)": 12.78}, "agreement": "They agree on its sign, and span 0.21 eV (2% of ωB97M-V's).", "of_which_eV": {"zero-point": -0.11, "spin–orbit": 0.0}, "dissociation_energy_of_AlMe(NMe3)⁺_into_these_in_ωB97M-V_eV": 6.8}, {"dissociative attachment": "e⁻ + AlMe(NMe3) → Al(NMe3) + CH3⁻", "eV": {"ωB97M-V": 3.03, "PBE0-D3(BJ)": 2.88, "r²SCAN-D4": 2.84, "B2GP-PLYP-D3(BJ)": 2.93, "CCSD(T)": 2.92}, "agreement": "They agree on its sign, and span 0.19 eV (6% of ωB97M-V's).", "of_which_eV": {"zero-point": -0.18, "spin–orbit": 0.0}}, {"ion pair": "e⁻ + AlMe(NMe3) → Al(NMe3)⁺ + CH3⁻ + e⁻", "eV": {"ωB97M-V": 7.42, "PBE0-D3(BJ)": 7.62, "r²SCAN-D4": 7.64, "B2GP-PLYP-D3(BJ)": 7.46, "CCSD(T)": 7.55}, "agreement": "They agree on its sign, and span 0.22 eV (3% of ωB97M-V's).", "of_which_eV": {"zero-point": -0.17, "spin–orbit": 0.0}}]}, {"parts": [{"species": "AlMe", "name": "methylaluminium", "spins": {"AlMe": "singlet", "AlMe⁺": "doublet"}, "in_ωB97M-V_eV": {"adiabatic ionisation energy": 7.74}, "notes": ["The lowest form found of AlMe⁻ doesn't hold its electron in ωB97M-V."]}, {"species": "NMe3", "name": "trimethylamine", "spins": {"NMe3": "singlet", "NMe3⁺": "doublet"}, "in_ωB97M-V_eV": {"adiabatic ionisation energy": 7.72}, "notes": ["No form of NMe3⁻ was found that holds its electron and lies less than 1 eV above NMe3, in ωB97X-D3(BJ) and without zero-point energy."]}], "thresholds": [{"bond dissociation energy at 0 K": "AlMe(NMe3) → AlMe + NMe3", "eV": {"ωB97M-V": 0.52, "PBE0-D3(BJ)": 0.58, "r²SCAN-D4": 0.61, "B2GP-PLYP-D3(BJ)": 0.56, "CCSD(T)": 0.59}, "agreement": "They agree on its sign, and span 0.09 eV (17% of ωB97M-V's).", "of_which_eV": {"zero-point": -0.1, "spin–orbit": 0.0}}, {"dissociative ionisation": "e⁻ + AlMe(NMe3) → AlMe⁺ + NMe3 + 2 e⁻", "eV": {"ωB97M-V": 8.26, "PBE0-D3(BJ)": 8.23, "r²SCAN-D4": 8.16, "B2GP-PLYP-D3(BJ)": 8.24, "CCSD(T)": 8.44}, "agreement": "They agree on its sign, and span 0.28 eV (3% of ωB97M-V's).", "of_which_eV": {"zero-point": -0.07, "spin–orbit": 0.0}, "dissociation_energy_of_AlMe(NMe3)⁺_into_these_in_ωB97M-V_eV": 2.24}, {"dissociative ionisation": "e⁻ + AlMe(NMe3) → AlMe + NMe3⁺ + 2 e⁻", "eV": {"ωB97M-V": 8.25, "PBE0-D3(BJ)": 8.14, "r²SCAN-D4": 8.07, "B2GP-PLYP-D3(BJ)": 8.26, "CCSD(T)": 8.41}, "agreement": "They agree on its sign, and span 0.34 eV (4% of ωB97M-V's).", "of_which_eV": {"zero-point": -0.14, "spin–orbit": 0.0}, "dissociation_energy_of_AlMe(NMe3)⁺_into_these_in_ωB97M-V_eV": 2.23}]}], "notes": ["In ωB97M-V the lowest dissociative ionisation here is e⁻ + AlMe(NMe3) → Al(NMe3)⁺ + CH3 + 2 e⁻, at 7.47 eV. It's the lowest in the other methods too."]}, "structures": [{"species": "AlMe(NMe3)", "spin": "singlet", "spins_relaxed": ["singlet", "triplet"], "starts_relaxed": {"by the learned potential": 46, "by DFT": 3}, "in_ωB97X-D3(BJ)": {"parts": [{"part": "Al", "count": 1, "Hirshfeld_charge_e": 0.03}, {"part": "Me", "count": 1, "distances_Å": {"Al–C": 2.015}, "Hirshfeld_charge_e": -0.27}, {"part": "NMe3", "count": 1, "distances_Å": {"Al–N": 2.244}, "Hirshfeld_charge_e": 0.24}], "angles_degrees": {"C–Al–N": [93]}, "zero_point_energy_eV": 4.309, "atoms_Å": "Al 0.000 0.000 0.000; C -0.341 -0.269 -1.967; H 0.598 -0.594 -2.451; H -1.063 -1.096 -2.125; H -0.714 0.595 -2.549; C -1.694 2.453 -0.277; N -1.923 1.119 0.290; C -3.054 0.450 -0.361; C -2.152 1.217 1.739; H -1.556 2.373 -1.363; H -0.781 2.883 0.164; H -2.542 3.131 -0.068; H -2.892 0.421 -1.446; H -3.129 -0.584 0.009; H -4.006 0.972 -0.148; H -1.275 1.675 2.216; H -2.274 0.209 2.159; H -3.054 1.818 1.957"}}, {"species": "AlMe(NMe3)⁺", "spin": "doublet", "⟨S²⟩_in_ωB97M-V": 0.75, "starts_relaxed": {"by the learned potential": 20, "by DFT": 2}, "in_ωB97X-D3(BJ)": {"parts": [{"part": "Al", "count": 1, "Hirshfeld_charge_e": 0.56, "Hirshfeld_spin": 0.75}, {"part": "Me", "count": 1, "distances_Å": {"Al–C": 1.945}, "Hirshfeld_charge_e": -0.07, "Hirshfeld_spin": 0.14}, {"part": "NMe3", "count": 1, "distances_Å": {"Al–N": 2.02}, "Hirshfeld_charge_e": 0.51, "Hirshfeld_spin": 0.1}], "angles_degrees": {"C–Al–N": [111]}, "zero_point_energy_eV": 4.35, "atoms_Å": "Al 0.000 0.000 0.000; C 1.659 1.013 0.034; H 2.511 0.391 -0.281; H 1.590 1.867 -0.663; H 1.870 1.407 1.043; C -1.450 2.413 0.598; N -1.455 0.979 1.002; C -2.792 0.381 0.722; C -1.148 0.861 2.456; H -1.640 2.495 -0.482; H -0.476 2.861 0.833; H -2.240 2.956 1.140; H -3.015 0.461 -0.351; H -2.790 -0.679 1.010; H -3.566 0.914 1.295; H -0.169 1.313 2.667; H -1.136 -0.199 2.748; H -1.918 1.382 3.045"}}], "run_times": ["search over shapes, conformers and spins, with the learned potential OrbMol-v2, 2 runs (14 to 18 atoms): 31 to 40 s each on 4 vCPUs (Intel Xeon).", "ωB97X-D3(BJ) relaxations of a neutral species, with its vibrations, and its single points in four functionals and with spin–orbit coupling, and its ions at that structure, its Hartree–Fock orbitals and its dipole in small fields, in PySCF (18 atoms): 781 s on 8 vCPUs (AMD EPYC).", "CCSD(T) in a quadruple-zeta basis, in PySCF, 3 runs (18 atoms): 221 to 1,521 s each on 16 vCPUs (AMD EPYC, Intel Xeon).", "search over the ions' shapes, conformers and spins, with the learned potential OrbMol-v2, 5 runs (4 to 18 atoms): 19 to 55 s each on 4 vCPUs (AMD EPYC, Intel Xeon).", "ωB97X-D3(BJ) relaxations of a cation, with its vibrations, and its single points in four functionals and with spin–orbit coupling, in PySCF (18 atoms): 498 s on 8 vCPUs (AMD EPYC).", "ωB97X-D3(BJ) relaxations of an anion, in PySCF (18 atoms): 227 s on 8 vCPUs (AMD EPYC).", "ωB97X-D3(BJ) relaxations of a neutral species, with its vibrations, and its single points in four functionals and with spin–orbit coupling, and its ions at that structure, its Hartree–Fock orbitals and its dipole in small fields, in PySCF, 4 runs (4 to 14 atoms): 35 to 637 s each on 4 vCPUs (AMD EPYC, Intel Xeon).", "CCSD(T) in a quadruple-zeta basis, in PySCF, 5 runs (13 to 14 atoms): 116 to 440 s each on 8 vCPUs (AMD EPYC, Intel Xeon).", "ωB97X-D3(BJ) relaxations of a cation, with its vibrations, and its single points in four functionals and with spin–orbit coupling, in PySCF, 4 runs (4 to 14 atoms): 17 to 327 s each on 4 vCPUs (AMD EPYC).", "ωB97X-D3(BJ) relaxations of an anion, in PySCF, 3 runs (5 to 14 atoms): 89 to 683 s each on 4 vCPUs (AMD EPYC, Intel Xeon).", "CCSD(T) in a quadruple-zeta basis, in PySCF, 5 runs (4 to 5 atoms): 9 to 19 s each on 4 vCPUs (AMD EPYC).", "ωB97X-D3(BJ) relaxations of an anion, with its vibrations, and its single points in four functionals and with spin–orbit coupling, in PySCF (4 atoms): 29 s on 4 vCPUs (AMD EPYC)."]}